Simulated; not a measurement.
{"formula": "La2PdPtSn4", "space_group": "Amm2", "property": "plasma frequency and Fermi velocity", "method": {"name": "r²SCAN", "program": "The DFT code and BoltzTraP2 26.3.1", "known_error": "In our tests on 28 metals, its plasma frequencies missed the measured ones by 13% in the median and were mostly too high, most of all in the magnets Fe and FeSn, at 1.7 and 2.6 times the measured."}, "notes": ["BoltzTraP2 interpolated the bands from 1224 irreducible k-points. The sums over the Fermi surface are at 300 K, without spin–orbit coupling. The plasma frequency is Drude's, unscreened. All electrons are taken to have one mean free path λ, which isn't calculated. Correlations that make electrons heavier are left out."], "values": {"plasma_frequency_eV": 3.97, "rms_fermi_velocity_1e5_m_per_s": 6.04, "resistivity_times_mean_free_path_1e-16_ohm_m2": 20.0, "lowest_plasma_frequency_eV": 2.91, "highest_plasma_frequency_eV": 4.48, "resistivity_times_mean_free_path_along_best_axis_1e-16_ohm_m2": 16.5, "resistivity_times_mean_free_path_along_worst_axis_1e-16_ohm_m2": 33.7}, "structure": {"cell": {"a": 4.66, "b": 4.559, "c": 19.114}, "sites": [["La", "2a", 0, 0, 0], ["La", "2b", 0.5, 0, 0.2173], ["Pd", "2a", 0, 0, 0.7865], ["Pt", "2b", 0.5, 0, 0.4315], ["Sn", "2a", 0, 0, 0.3596], ["Sn", "2a", 0, 0, 0.6506], ["Sn", "2b", 0.5, 0, 0.5675], ["Sn", "2b", 0.5, 0, 0.8569]], "relaxed_in": "r²SCAN", "starting_structure": "a calculated one from the Open Quantum Materials Database"}, "ground_state": {"method": "r²SCAN", "program": "dft", "energy_above_hull_meV_per_atom": 8, "magnetic_order": "none"}, "notes_on_the_results": {"notes": ["The plasma frequency is 4.48 eV along b, 4.33 along a and 2.91 along c, with a root mean square of 3.97. On their own k-mesh, these sums have 0.42 states per eV and atom at the Fermi level.", "The resistivity times λ is 16.5 × 10⁻¹⁶ Ω m² along a, 16.6 along b and 33.7 along c, with a harmonic mean of 20.0."]}, "run_times": {"this_property": ["r²SCAN single point with band energies (8 atoms, 280 k-points, bands at 79 k-points): 55 s on 4 vCPUs (Intel Xeon).", "r²SCAN single point with band energies, 6 runs (8 atoms, 280 k-points): from 15 s (bands at 468 k-points) to 53 s (bands at 1,224 k-points) on 16 vCPUs, summing to 3.1 min.", "BoltzTraP2, band interpolation and Boltzmann transport, 4 runs (8 atoms, 5 bands): from 3 s (79 irreducible k-points) to 9 s (1,224 irreducible k-points) on 4 vCPUs (AMD EPYC), summing to 19 s.", "Together these used 55 vCPU-minutes."]}}